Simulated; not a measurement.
{"formula": "LaAuAl4", "space_group": "Cmcm", "property": "plasma frequency and Fermi velocity", "method": {"name": "r²SCAN", "program": "The DFT code and BoltzTraP2 26.3.1", "known_error": "In our tests on 28 metals, its plasma frequencies missed the measured ones by 13% in the median and were mostly too high, most of all in the magnets Fe and FeSn, at 1.7 and 2.6 times the measured."}, "notes": ["BoltzTraP2 interpolated the bands from 1026 irreducible k-points. The sums over the Fermi surface are at 300 K, without spin–orbit coupling. The plasma frequency is Drude's, unscreened. All electrons are taken to have one mean free path λ, which isn't calculated. Correlations that make electrons heavier are left out."], "structure": {"cell": {"a": 4.324, "b": 16.132, "c": 6.858}, "sites": [["La", "4c", 0, 0.3876, 0.25], ["Au", "4c", 0, 0.7268, 0.25], ["Al", "4a", 0, 0, 0], ["Al", "4c", 0, 0.5719, 0.25], ["Al", "8f", 0, 0.1798, 0.0542]], "relaxed_in": "r²SCAN", "starting_structure": "a calculated one from the Alexandria database"}, "values": {"plasma_frequency_eV": 3.99, "rms_fermi_velocity_1e5_m_per_s": 7.0, "resistivity_times_mean_free_path_1e-16_ohm_m2": 23.6, "lowest_plasma_frequency_eV": 3.68, "highest_plasma_frequency_eV": 4.19, "resistivity_times_mean_free_path_along_best_axis_1e-16_ohm_m2": 21.9, "resistivity_times_mean_free_path_along_worst_axis_1e-16_ohm_m2": 27.1}, "ground_state": {"method": "r²SCAN", "program": "dft", "energy_above_hull_meV_per_atom": 94, "magnetic_order": "none"}, "notes_on_the_results": {"notes": ["The plasma frequency is 4.19 eV along b, 4.09 along a and 3.68 along c, with a root mean square of 3.99. On their own k-mesh, these sums have 0.25 states per eV and atom at the Fermi level.", "The resistivity times λ is 21.9 × 10⁻¹⁶ Ω m² along a, 22.4 along b and 27.1 along c, with a harmonic mean of 23.6."]}, "run_times": {"this_property": ["r²SCAN single point with band energies, 7 runs (12 atoms, 200 k-points): from 8 s (bands at 168 k-points) to 21 s (bands at 1,026 k-points) on 16 vCPUs (AMD EPYC), summing to 1.7 min.", "BoltzTraP2, band interpolation and Boltzmann transport, 4 runs (12 atoms, 6 bands): from 5 s (80 irreducible k-points) to 13 s (1,026 irreducible k-points) on 4 vCPUs (AMD EPYC), summing to 30 s.", "Together these used 30 vCPU-minutes."]}}